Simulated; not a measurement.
{"formula": "CsCu2I3", "space_group": "Cmcm", "property": "relaxed structure and ground state", "method": {"name": "PBEsol", "program": "VASP 6.6.1", "in_general": "The crystal is relaxed with density functional theory in VASP, a plane-wave PAW code, using PBEsol, a GGA functional, with spin. DFT starts from a learned potential's guess (PET-MAD or PET-OMat) where that lies near the starting structure, and from the starting structure too where the guess goes far. A few collinear magnetic orders are tried wherever a moment survives, and the relaxation keeps the starting symmetry unless such an order lowers it. All this is at 0 K, for perfectly ordered crystals, without zero-point energy, spin–orbit coupling, a Hubbard U or long-range dispersion forces. VASP gives the energies, forces and stresses, and our own optimiser moves the atoms and the cell, with the stress corrected for the finite cutoff.", "caveats": ["Spin–orbit coupling, which is left out, may narrow this gap. In our tests on 207 iodides, pooled over methods from PBE and r²SCAN to hybrids and G₀W₀, it took 0.2 eV off the gap in the median, and up to 0.5."]}, "values": {"volume_Å3_per_atom": 33.48, "density_g_per_cm3": 5.3, "formation_energy_eV_per_atom": -0.609, "band_gap_eV": 1.86, "least_direct_gap_eV": 1.86, "magnetic_order": "none"}, "structure": {"cell": {"a": 10.013, "b": 13.108, "c": 6.122}, "sites": [["Cs", "4c", 0, 0.1627, 0.25], ["Cu", "8e", 0.37, 0, 0], ["I", "4c", 0, 0.6286, 0.25], ["I", "8g", 0.2222, 0.885, 0.25]], "relaxed_in": "PBEsol", "starting_structure": "a measured one from the Crystallography Open Database", "before_relaxation": {"space_group": "Cmcm", "cell": {"a": 10.548, "b": 13.172, "c": 6.097}, "sites": [["Cs", "4c", 0, 0.1722, 0.25], ["Cu", "8e", 0.351, 0, 0], ["I", "4c", 0, 0.6204, 0.25], ["I", "8g", 0.217, 0.881, 0.25]]}}, "measured": ["Measured at an unlisted temperature: a = 10.548 Å, b = 13.172 Å and c = 6.097 Å (Jiang et al., RSC Advances, 2023; COD 7246302). The relaxed volume is 5.2% smaller. In the measured cell, the relaxed fractional coordinates put every atom within 0.20 Å of its measured place. One Cu atom's 3 nearest Cu in the measured crystal lie at a mean of 3.08 Å, and in the relaxed one the same atoms lie at a mean of 2.91 Å. Either the calculation or the measurement may be at fault, since published coordinates are often much less sure than the cell."], "notes_on_the_results": {"notes": ["Relaxed CsCu₂I₃: space group Cmcm, 12 atoms in the primitive cell, 33.48 Å³ per atom, 5.30 g/cm³", "Neighbours: Cs has 10 I at 3.84 to 4.27 Å [2 more I at 5.03 Å]. Cu has 3 Cu (1 at 2.60 and 2 at 3.06 Å) and 4 I (2 at 2.61 and 2 at 2.62 Å) [CuI₄ tetrahedron, angles 105 to 120°]. I1 has 4 Cu at 2.62 Å and 2 Cs at 4.11 Å. I2 has 2 Cu at 2.61 Å (72° apart) and 4 Cs (2 at 3.84, 1 at 4.03 and 1 at 4.27 Å).", "DFT ends in this structure both from the starting structure and from a learned potential's guess.", "Formation energy: −0.609 eV per atom, from bcc Cs (space group Im-3m), fcc Cu (space group Fm-3m) and solid I₂ (space group Cmce).", "Magnetism: no moments survive from a start with parallel spins.", "Band gap (PBEsol): 1.86 eV, direct, at Γ. Spin–orbit coupling, which is left out, may narrow this gap. In our tests on 207 iodides, pooled over methods from PBE and r²SCAN to hybrids and G₀W₀, it took 0.2 eV off the gap in the median, and up to 0.5."]}, "run_times": {"this_calculation": ["VASP, PBEsol single point, 3 runs (12 atoms): from 48 s (16 k-points, spin-polarised, light settings) to 53 s (54 k-points) on 16 vCPUs (AMD EPYC), summing to 2.5 min.", "The learned potential PET-OMat, finite-difference Hessian to precondition DFT's relaxation, 3 runs (12 atoms): 8 to 9 s each on 4 vCPUs (Intel Xeon), summing to 26 s.", "VASP, PBEsol relaxation, 3 runs (12 atoms): from 85 s (16 k-points, 3 steps) to 3.6 min (8 k-points, 7 steps) on 16 vCPUs (AMD EPYC), summing to 7.8 min.", "VASP, PBEsol single point with band energies (12 atoms, 24 k-points, bands at 37 k-points): 87 s on 16 vCPUs (AMD EPYC).", "Together these used 3.2 vCPU-hours."]}}